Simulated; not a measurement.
{"formula": "CrRh9Pt2", "space_group": "P4/mmm", "property": "magnetocrystalline anisotropy and orbital moments", "method": {"name": "r²SCAN with spin–orbit coupling, in the projected form, by second variation, summed by tetrahedra", "program": "dft", "known_error": "On 20 ferromagnetic metals in our tests, given their measured structures and orders, it had the measured easy direction for 16 and the anisotropy constant within a factor of two for 10, but another order can reverse its sign. r²SCAN has no unique form for spins that can tilt. On 60 random magnets with small cells, in the DFT code but with smearing, older PAW data and coarser k-meshes, the spin–orbit part in its multicollinear form, which we trust less, differed from the projected form's by a median of 21%, and had the other sign for 6. In the projected form, second variation came within 10% of self-consistent runs for 56 of the 58 of those that had both."}, "notes": ["With so heavy an element, second variation can be a third off a self-consistent result.", "The anisotropy is for 0 K, and includes the dipolar energy. We haven't tested the orbital moments against measurements.", "An element's sites are numbered as they come in the structure.", "The remaining notes are on the crystal's structure and ground state.", "r²SCAN puts the magnetic metals Cr, Fe and Co too low in energy beside many of their compounds, so one that has been made can seem unstable, most of all where that element is among its competing phases.", "r²SCAN can give a metal moments that are too large, or that the real one lacks, and can choose the wrong order."], "caution": "The crystal's structure or ground state is in some doubt; see the notes after the results.", "values": {"anisotropy_constant_MJ_per_m3": 0.17, "anisotropy_energy_meV_per_magnetic_atom": 0.18, "easy_axis": "c", "direction_is_clear_of_the_k_point_error": true, "spin_magnetisation_T": 0.06, "orbital_moments_μB": {"spins along c": {"Cr": 0.021, "Rh1": 0.041, "Rh2": -0.004, "Rh3": 0.005, "Rh4": 0.029, "Pt": 0.008}, "spins along a": {"Cr": 0.017, "Rh1": 0.038, "Rh2": -0.006, "Rh3": 0.019, "Rh4": 0.029, "Pt": 0.0}}}, "structure": {"cell": {"a": 3.813, "c": 11.484}, "sites": [["Cr", "1a", 0, 0, 0], ["Rh", "1c", 0.5, 0.5, 0], ["Rh", "2e", 0, 0.5, 0.5], ["Rh", "2h", 0.5, 0.5, 0.3303], ["Rh", "4i", 0, 0.5, 0.1619], ["Pt", "2g", 0, 0, 0.3343]], "relaxed_in": "r²SCAN", "starting_structure": "a calculated one from the Alexandria database"}, "ground_state": {"method": "r²SCAN", "program": "dft", "energy_above_hull_meV_per_atom": 34, "magnetic_order": "ferromagnetic", "kind_of_order_is_decided_in_this_method": false}, "notes_on_the_results": {"notes": ["Spin–orbit coupling is added to the collinear state by second variation. In r²SCAN the spin moments within atomic spheres are Cr 2.55, Rh1 −0.31, Rh2 0.04, Rh3 −0.16, Rh4 −0.30, Pt −0.08 μB. The magnetic atoms are taken to be those of Cr.", "The easy axis is c. Spins at right angles to it, along a, cost 0.178 meV per magnetic atom more, so K = 0.171 MJ/m³, to within about 0.068 from the k-points and how they are summed.", "In meV per magnetic atom, the energy along a less that along c is made of +0.207 from spin–orbit coupling in second variation with smearing, −0.004 from removing the smearing and −0.025 from the dipolar fields between the atoms (without a sample's shape). Half the change in each element's spin–orbit energy is Cr −0.044, Rh +0.138, Pt +0.208. That splits what two elements cause together equally between them, and would add up to the first part if second order were exact. Here the shares add up to +0.302, which is far from it, so they are at best a rough guide to which element causes the anisotropy.", "Orbital moments are means over a site's atoms, projected on orthogonalised (Löwdin) atomic orbitals, in second variation, and positive where parallel to the atom's spin.", "The anisotropy field 2|K|/M would be 7.7 T and the hardness 8.26, but no field, magnetic hardness or energy product is given as a value where μ₀M is under 0.2 T.", "The dipolar part is summed over the spin density of the run without spin–orbit coupling. It leaves out each atom's field on itself, taking an atom to be all the points that lie nearest to it.", "In its projected form, r²SCAN sees the spin density only along the direction that is being tested, so a tilt of the spins away from that direction has no exchange field.", "By the DFT code's own check, second variation's spin–orbit part may be off even in sign, through terms of higher order in the coupling or too coarse a k-mesh.", "The finest k-mesh has 7,776 points. The directions' energies are summed on it by tetrahedra, which have no smearing but converge more slowly with the k-mesh. The density, the spin and orbital moments and the elements' shares have a Gaussian smearing of 0.1 eV. The PAW data and the cutoff, of 627 eV, are the defaults of the DFT code.", "The remaining notes are on the crystal's structure and ground state.", "The magnetic order is undecided, since the lowest states are too close to rank with confidence."]}, "run_times": {"this_property": ["r²SCAN single point (12 atoms, 288 k-points, spin-polarised): 2.2 min on 8 vCPUs (Intel Xeon).", "NumPy and SciPy, dipolar sum over the spin density: 17 s on 8 vCPUs (Intel Xeon).", "r²SCAN single point with force-theorem magnetic anisotropy, continued from the converged state, 2 runs (12 atoms, 288 k-points, spin-polarised): 18 min (2,304-point k-mesh for the non-self-consistent bands) and 32 min (7,776-point k-mesh for the non-self-consistent bands) on 8 vCPUs (Intel Xeon).", "Together these used 7.0 vCPU-hours."]}}